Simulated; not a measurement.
{"formula": "Be", "space_group": "P6_3/mmc", "property": "the bulk modulus, at the volume where the RPA's energy is least", "method": {"name": "the RPA on the bulk modulus, starting from the crystal as relaxed in r²SCAN", "program": "our DFT code", "by_quantity": ["bulk modulus: RPA"], "in_general": "Exact exchange plus correlation in the random-phase approximation (RPA), on r²SCAN's orbitals, at five volumes, without vibrations. The ground state's own method gives the curve's shape. Against measurements listed by Goldzak et al. (2022) and Levämäki et al. (2014), it missed on average by 2% for seven simple insulators, 4% for ten nonmagnetic transition metals and 7% for five soft metals. r²SCAN missed by 3, 8 and 6%. VASP gives the exchange and correlation energies, or our DFT code for a soft metal, and in a check the other repeats them. Our own scripts choose the cells, combine and extrapolate the runs, and fit the curve.", "caveats": ["The error is judged from the energies' scatter and their changes with the settings, and from the error of the volume, on which a modulus depends steeply. It leaves out the RPA's own error."]}, "notes": ["The error is judged from the energies' scatter and their changes with the settings, and from the error of the volume, on which a modulus depends steeply. It leaves out the RPA's own error. The calculations went as far as 196 k-points."], "values": {"bulk_modulus_by_the_RPA_in_GPa": 123}, "structure": {"cell": {"a": 2.261, "c": 3.571}, "sites": [["Be", "2c", "1/3", "2/3", 0.25]], "relaxed_in": "r²SCAN", "starting_structure": "a measured one from the Crystallography Open Database"}, "notes_on_the_results": {"notes": ["Our DFT code calculated the energy by the RPA, with exact exchange, on r²SCAN's orbitals, at 6.47, 7.15, 7.90, 8.73 and 9.65 Å³ per atom. The cell's shape changes as it does under a slight pressure in r²SCAN.", "Bulk modulus by the RPA: 123 ± 6 GPa, at zero pressure and without vibrations. That is at 7.88 Å³ per atom, where its energy is least.", "From the same cells r²SCAN gives 125 GPa, at its own 7.90 Å³ per atom. The two methods' own moduli differ by no more than the error, so this doesn't settle which is the larger.", "At those volumes the RPA's energy lies 128, 30, 0, 30 and 114 meV per atom above the lowest of them, and r²SCAN's figures are 134, 32, 0, 29 and 113.", "r²SCAN's curve is scaled and tilted to fit the RPA's energies, which scatter about it by 0.2 meV per atom. The symmetry is kept, so nothing here tests whether the crystal is stable."], "on_the_method": {"uncertainty_of_the_calculation": {"bulk modulus": "5 GPa"}}}, "run_times": {"this_calculation": ["Our DFT code, r²SCAN relaxation in a fixed cell, 7 runs (2 atoms, 15,979 k-points, 1 step): 7 to 10 s each on 4 vCPUs (Intel Xeon), summing to 62 s.", "Our DFT code, RPA@r²SCAN total energy at reduced cutoffs with its ground state, 10 runs (2 atoms, 200 eV response cutoff): from 7 s (108 k-points, 29 empty bands) to 49 s (196 k-points, 44 empty bands) on 16 vCPUs (AMD EPYC), summing to 3.7 min.", "Our DFT code, r²SCAN single point, 5 runs (2 atoms, 9,464 k-points, 800 eV cutoff): 3 to 4 s each on 4 vCPUs (Intel Xeon), summing to 17 s.", "Our DFT code, RPA@r²SCAN total energy with its ground state, 5 runs (2 atoms, 108 k-points, 400 eV response cutoff): from 8 s (83 empty bands) to 15 s (124 empty bands) on 16 vCPUs (AMD EPYC), summing to 55 s.", "Together these used 79 vCPU-minutes."]}}